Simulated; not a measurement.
{"formula": "La4AuGa", "space_group": "P2_1/m", "property": "plasma frequency and Fermi velocity", "method": {"name": "r²SCAN", "program": "The DFT code and BoltzTraP2 26.3.1", "known_error": "In our tests on 28 metals, its plasma frequencies missed the measured ones by 13% in the median and were mostly too high, most of all in the magnets Fe and FeSn, at 1.7 and 2.6 times the measured."}, "notes": ["BoltzTraP2 interpolated the bands from 3248 irreducible k-points. The sums over the Fermi surface are at 300 K, without spin–orbit coupling. The plasma frequency is Drude's, unscreened. All electrons are taken to have one mean free path λ, which isn't calculated. Correlations that make electrons heavier are left out.", "These are the figures of the magnetic order that is given, and can change much with that order."], "caution": "The crystal's structure or ground state is in some doubt; see the notes after the results.", "values": {"plasma_frequency_eV": 2.19, "rms_fermi_velocity_1e5_m_per_s": 2.41, "resistivity_times_mean_free_path_1e-16_ohm_m2": 26.6, "lowest_plasma_frequency_eV": 1.84, "highest_plasma_frequency_eV": 2.38, "resistivity_times_mean_free_path_along_best_axis_1e-16_ohm_m2": 22.7, "resistivity_times_mean_free_path_along_worst_axis_1e-16_ohm_m2": 36.0, "spin_polarisation_of_current_percent": 0}, "structure": {"cell": {"a": 6.06, "b": 6.76, "c": 9.173, "beta": 103.9}, "sites": [["La", "2e", 0.1986, 0.25, 0.0524], ["La", "2e", 0.6919, 0.25, 0.66], ["La", "4f", 0.2242, 0.5148, 0.6905], ["Au", "2e", 0.662, 0.25, 0.9817], ["Ga", "2e", 0.2635, 0.25, 0.3976]], "relaxed_in": "r²SCAN", "starting_structure": "a calculated one from the Alexandria database"}, "ground_state": {"method": "r²SCAN", "program": "dft", "energy_above_hull_meV_per_atom": 85, "magnetic_order": "ferromagnetic", "kind_of_order_is_decided_in_this_method": false}, "notes_on_the_results": {"notes": ["The plasma frequency is 2.38 eV along b, 2.31 at 5° from a and 1.84 at 5° from the normal to the ab plane, with a root mean square of 2.19.", "The resistivity times λ is 22.7 × 10⁻¹⁶ Ω m² along b, 24.5 at 2° from a and 36.0 at 2° from the normal to the ab plane, with a harmonic mean of 26.6.", "The mean plasma frequency is 1.55 eV for the majority spin and 1.55 eV for the minority spin, which add in squares. In these sums the two spins have 0.51 and 0.45 states per eV and atom, with root-mean-square velocities of 2.33 and 2.50 × 10⁵ m/s. With one relaxation time, the current's spin polarisation is 0%.", "The remaining notes are on the crystal's structure and ground state.", "Started from a learned potential's guess instead, DFT relaxes the crystal into another form, with space group P2_1/m and 29.77 Å³ per atom, which is 32 meV per atom lower, and which the energy above the hull doesn't count.", "DFT often gives a metal weak moments that the real one lacks, so this one's may not be real."]}, "run_times": {"this_property": ["r²SCAN single point with band energies, 14 runs (12 atoms, 240 k-points, spin-polarised): from 59 s (bands at 165 k-points) to 2.6 min (bands at 649 k-points) on 16 vCPUs (AMD EPYC), summing to 31 min.", "BoltzTraP2, band interpolation and Boltzmann transport, 4 runs (12 atoms): from 4 s (20 bands, 66 irreducible k-points) to 11 s (21 bands, 1,200 irreducible k-points) on 4 vCPUs (AMD EPYC), summing to 26 s.", "BoltzTraP2, band interpolation and Boltzmann transport (12 atoms, 21 bands, 3,248 irreducible k-points): 34 s on 32 vCPUs (AMD EPYC).", "Together these used 8.6 vCPU-hours."]}}